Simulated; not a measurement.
{"formula": "C14H14ClNO6", "space_group": "P-1", "property": "Bader charges", "method": {"name": "r²SCAN+rVV10, with Bader's analysis of the density", "program": "our DFT code", "known_error": "In our tests on over 100 crystals, our DFT code's and VASP's mean charges of an element differed by 0.01 e in the median, and by about 0.3 e at most, in perchlorates, where our DFT code's match a calculation with all the electrons."}, "notes": ["Sites are numbered by element in the order of the structure's list, and are given only where an element's atoms differ by 0.05 e or more.", "A Bader charge is not an oxidation state: in a salt it's usually smaller, and in an alloy it also counts how the atoms share the space.", "Our own script averages the atoms' charges, and gives any maximum of the density on a bond between two like atoms of a non-metal or metalloid to those atoms.", "The remaining notes are on the crystal's structure and ground state.", "In a crystal of molecules, the gap in r²SCAN+rVV10 was typically 35 to 45% narrower than by G₀W₀ in our tests."], "values": {"mean_charges_e": {"C": 0.48, "H": 0.15, "O": -1.2, "N": -1.37, "Cl": -0.27}, "charges_of_unlike_sites_e": {"C1": 1.6, "C2": 0.42, "C3": 1.68, "C4": 0.0, "C5": 0.01, "C6": -0.01, "C7": 0.0, "C8": -0.01, "C9": 0.38, "C10": 0.03, "C11": 0.72, "C12": 0.03, "C13": 1.45, "C14": 0.4, "H1": 0.1, "H2": 0.08, "H3": 0.11, "H4": 0.06, "H5": 0.05, "H6": 0.1, "H7": 0.51, "H8": 0.06, "H9": 0.11, "H10": 0.08, "H11": 0.65, "H12": 0.1, "H13": 0.09, "H14": 0.06, "O1": -1.15, "O2": -1.24, "O3": -1.16, "O4": -1.25, "O5": -1.23, "O6": -1.2}, "mean_basin_volumes_Å3": {"C": 8.5, "H": 5.3, "O": 15.7, "N": 13.4, "Cl": 29.8}}, "structure": {"cell": {"a": 5.487, "b": 8.973, "c": 14.724, "alpha": 74.04, "beta": 82.18, "gamma": 72.84}, "sites": [["C", "2i", 0.0287, 0.2595, 0.2363], ["C", "2i", 0.0832, 0.6637, 0.0882], ["C", "2i", 0.1899, 0.1728, 0.0308], ["C", "2i", 0.1991, 0.8089, 0.4432], ["C", "2i", 0.2405, 0.0209, 0.1097], ["C", "2i", 0.2737, 0.1363, 0.249], ["C", "2i", 0.2886, 0.8354, 0.5196], ["C", "2i", 0.2986, 0.3382, 0.5123], ["C", "2i", 0.3393, 0.6188, 0.8519], ["C", "2i", 0.3604, 0.7079, 0.3909], ["C", "2i", 0.3726, 0.0331, 0.1892], ["C", "2i", 0.3867, 0.3663, 0.588], ["C", "2i", 0.4375, 0.1249, 0.3236], ["C", "2i", 0.4577, 0.2385, 0.4577], ["H", "2i", 0.0029, 0.8644, 0.4246], ["H", "2i", 0.0644, 0.3338, 0.8542], ["H", "2i", 0.0611, 0.9904, 0.135], ["H", "2i", 0.1076, 0.5585, 0.0608], ["H", "2i", 0.1015, 0.393, 0.4946], ["H", "2i", 0.1619, 0.9104, 0.5618], ["H", "2i", 0.1697, 0.3004, 0.3651], ["H", "2i", 0.2633, 0.6633, 0.1111], ["H", "2i", 0.2637, 0.445, 0.6296], ["H", "2i", 0.2942, 0.5055, 0.8871], ["H", "2i", 0.3324, 0.0481, 0.742], ["H", "2i", 0.3661, 0.9236, 0.0804], ["H", "2i", 0.4343, 0.6558, 0.8987], ["H", "2i", 0.4558, 0.6063, 0.787], ["O", "2i", 0.0166, 0.8084, 0.0135], ["O", "2i", 0.052, 0.6365, 0.7191], ["O", "2i", 0.1064, 0.7461, 0.831], ["O", "2i", 0.3245, 0.2646, 0.0087], ["O", "2i", 0.3445, 0.9742, 0.6682], ["O", "2i", 0.3996, 0.0667, 0.8007], ["N", "2i", 0.3459, 0.2234, 0.382], ["Cl", "2i", 0.2384, 0.6703, 0.299]], "relaxed_in": "r²SCAN+rVV10", "starting_structure": "a measured one from the Crystallography Open Database"}, "ground_state": {"method": "r²SCAN+rVV10", "program": "our DFT code", "energy_above_hull_meV_per_atom": 237, "magnetic_order": "none"}, "notes_on_the_results": {"notes": ["The remaining notes are on the crystal's structure and ground state.", "Its volume ends 5% smaller than in the measured structure from which it began. The calculation leaves out thermal and zero-point expansion."]}, "run_times": {"this_property": ["Our DFT code, r²SCAN+rVV10 single point with Bader charges (72 atoms, 64 k-points): 30 s on 16 vCPUs (AMD EPYC)."]}}